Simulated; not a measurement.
{"material": "W(110) on N-ended TaN(10−12) (tungsten carbide structure)", "family": "metal films on conducting carbides and nitrides", "design": {"metal": "W(110)", "substrate": "theta-TaN(10-12):N"}, "interface": "W(110) on N-ended TaN(10−12) (tungsten carbide structure)", "metal_structure": "bcc", "model": "A clean film on a clean face, at 0 K. It is strained to a common cell with at least six of its atoms to a layer, and never to a smaller one or a multiple of that, even where the two lattices match, so it usually meets the face at many different sites. The work of adhesion is the work to part them, or twice the metal's surface energy if that is less. The contact angle follows from it by the Young–Dupré equation.", "method": "r²SCAN+rVV10 with PAW at 450 eV, in the DFT code. The learned potential PET-MAD searched for the face's reconstruction and the film's placing, and DFT relaxed the lowest that it found, with the ceramic's lower half held and the film's outer layers rigid. There is no dipole correction. Each material's crystal and surface energy, and an insulator's band edges, were calculated once beforehand, and aren't among this design's timed runs.", "check_against_measurements": {"summary": "The work of adhesion was compared with published wetting, mostly read at second hand (Samsonov 1980, Xiao 1996, Nicholas 1998, Frage 2002, and others). Nearly all is of liquid drops, whose works were divided by 0.78, the median ratio of the liquids' measured tensions to the calculated surface energies. Only six pairs on these crystals were scored, too few for a verdict. Changes between Ag, Cu, Co and Ni on TiN were 0.89 J/m² off, against 1.68 for predicting none. The one change of substrate was 2.7 J/m² off, against a single doubtful angle for Co on ZrN, so the least change is supported only for a change of metal. On TiN and TiC, Ag, Cu, Co and Sn came out 0.5 to 1.2 J/m² too high. Pairs that reacted in the laboratory or were disputed were left out, though some are allowed here, such as Co on TiC. The angle was not scored, and the height is unchecked. Those six are all on the rock salt structure. Two that were found later, Cu on Mo₂C and Ag on Ti₂SnC, were missed by 0.1 and 0.2 J/m². The second was calculated to wet fully, so its value is just twice silver's surface energy. The other structures are unchecked, as are films of Sb, Bi and compounds.", "properties": {"work of adhesion": {"bar": "missed, with an error in a change of 1.30 J/m² where at most 0.45 was allowed, on 4 independent changes where 8 were needed", "least_change_taken_as_resolved": "1.5 J/m²"}}}, "warnings": ["This face's ending names its highest atoms, or an ionic crystal's highest cation, which needn't make up its whole outer plane."], "work_of_adhesion_J_per_m2": 3.75, "work_to_part_J_per_m2": 3.75, "work_to_part_before_sides_relax_J_per_m2": 5.54, "work_to_part_by_PET_MAD_J_per_m2": 3.22, "given_back_as_sides_relax_J_per_m2": {"film": 0.57, "ceramic": 1.22}, "contact_angle_degrees": 92, "metal_surface_energy_J_per_m2": 3.91, "ceramic_surface_energy_mean_of_both_faces_J_per_m2": 3.75, "first_layer_above_highest_ceramic_atom_angstrom": 1.47, "first_layer_to_nearest_ceramic_atom": {"W–N": {"least_angstrom": 1.93, "mean_angstrom": 2.37, "film_atoms": 12, "film_atoms_near_the_least": 7, "near_means_within_angstrom": 0.35}, "W–Ta": {"least_angstrom": 2.72, "mean_angstrom": 2.94, "film_atoms": 12, "film_atoms_near_the_least": 8, "near_means_within_angstrom": 0.35}}, "in_the_top_angstrom_of_a_cell_of_the_bare_face": "1 N and 1 Ta", "area_angstrom2": 85.5, "film_principal_strains": [0.0176, -0.0094], "angle_as_laid_between_film_shortest_in_plane_bond_and_face_shortest_repeat_degrees": 44.9, "k_mesh": [3, 3, 1], "crystals": ["TaN is indexed in P-6m2, with a = 2.930 Å, c = 2.880 Å, as DFT relaxed it. It started from the Crystallography Open Database's entry 1538016, which PET-MAD relaxed first."], "structure_relaxed_by_PET_MAD": {"cell_angstrom": [[2.585, 7.855, 0.0], [-9.159, 5.237, 0.0], [0.0, 0.0, 27.527]], "elements": ["N", "N", "N", "N", "N", "Ta", "Ta", "Ta", "Ta", "Ta", "N", "N", "N", "N", "N", "Ta", "Ta", "Ta", "Ta", "Ta", "N", "N", "N", "N", "N", "Ta", "Ta", "Ta", "Ta", "Ta", "N", "N", "N", "N", "N", "Ta", "Ta", "Ta", "Ta", "Ta", "N", "N", "N", "N", "N", "Ta", "Ta", "Ta", "Ta", "Ta", "N", "N", "N", "N", "N", "Ta", "Ta", "Ta", "Ta", "Ta", "N", "N", "N", "N", "N", "Ta", "Ta", "Ta", "Ta", "Ta", "W", "W", "W", "W", "W", "W", "W", "W", "W", "W", "W", "W", "W", "W", "W", "W", "W", "W", "W", "W", "W", "W", "W", "W", "W", "W", "W", "W", "W", "W", "W", "W", "W", "W", "W", "W", "W", "W", "W", "W", "W", "W", "W", "W", "W", "W", "W", "W"], "positions_angstrom": [[-0.693, 1.212, 13.602], [-5.999, 11.716, 13.487], [-4.679, 9.115, 13.453], [-3.584, 6.419, 13.69], [-2.109, 3.807, 13.688], [-6.655, 9.774, 12.93], [-5.38, 7.198, 12.92], [-4.058, 4.513, 12.945], [-2.673, 1.896, 12.936], [1.219, 7.132, 12.918], [-7.256, 6.228, 12.439], [-5.88, 3.606, 12.335], [-1.956, 8.827, 12.381], [-0.651, 6.211, 12.353], [0.647, 3.612, 12.297], [0.03, 1.68, 11.709], [-5.197, 12.122, 11.679], [-3.85, 9.531, 11.682], [-2.575, 6.894, 11.77], [-1.27, 4.286, 11.762], [-5.916, 8.517, 11.195], [-4.59, 5.916, 11.233], [-3.257, 3.282, 11.242], [0.638, 8.512, 11.221], [-7.219, 11.13, 11.194], [-7.825, 9.19, 10.373], [-6.512, 6.574, 10.393], [-5.173, 3.963, 10.377], [-1.274, 9.185, 10.4], [0.021, 6.569, 10.391], [-8.45, 5.596, 9.984], [-4.552, 10.823, 9.966], [-3.233, 8.194, 9.995], [-1.938, 5.588, 10.01], [-0.628, 2.972, 9.98], [-5.17, 8.878, 9.161], [-3.856, 6.26, 9.161], [-2.541, 3.642, 9.161], [-1.226, 1.024, 9.161], [-6.485, 11.497, 9.161], [-7.111, 7.904, 8.696], [-5.796, 5.286, 8.696], [-4.482, 2.667, 8.696], [-0.582, 7.904, 8.696], [0.733, 5.286, 8.696], [0.098, 3.328, 7.897], [-7.745, 5.946, 7.897], [-3.846, 11.183, 7.897], [-2.531, 8.564, 7.897], [-1.216, 5.946, 7.897], [-4.475, 7.588, 7.48], [-3.16, 4.969, 7.48], [-1.846, 2.351, 7.48], [2.054, 7.588, 7.48], [-5.79, 10.206, 7.48], [-6.435, 8.243, 6.587], [-5.12, 5.625, 6.587], [-3.806, 3.007, 6.587], [0.094, 8.243, 6.587], [1.409, 5.625, 6.587], [-8.404, 7.255, 6.297], [-7.089, 4.637, 6.297], [-3.189, 9.873, 6.297], [-1.874, 7.255, 6.297], [-0.56, 4.637, 6.297], [-1.208, 2.67, 5.5], [-9.052, 5.289, 5.5], [-5.152, 10.525, 5.5], [-3.837, 7.907, 5.5], [-2.522, 5.289, 5.5], [-1.574, 8.728, 15.33], [-0.77, 11.244, 15.402], [-3.425, 11.399, 15.313], [-6.239, 11.372, 15.403], [0.147, 14.012, 15.355], [-2.542, 13.88, 15.355], [-5.238, 14.0, 14.492], [-8.064, 13.875, 15.434], [-1.82, 16.635, 15.333], [-4.531, 16.389, 15.394], [-7.206, 16.6, 15.264], [-6.305, 19.135, 15.39], [-0.698, 7.369, 17.581], [0.178, 9.978, 17.587], [-2.559, 9.987, 17.536], [-5.273, 9.984, 17.569], [1.052, 12.567, 17.54], [-1.674, 12.599, 17.58], [-4.403, 12.604, 17.503], [-7.13, 12.604, 17.615], [-0.798, 15.204, 17.546], [-3.55, 15.191, 17.563], [-6.264, 15.189, 17.536], [-5.411, 17.821, 17.582], [-1.621, 8.665, 19.792], [-0.759, 11.283, 19.792], [-3.48, 11.283, 19.792], [-6.2, 11.283, 19.792], [0.102, 13.901, 19.792], [-2.618, 13.901, 19.792], [-5.339, 13.901, 19.792], [-8.059, 13.901, 19.792], [-1.756, 16.52, 19.792], [-4.477, 16.52, 19.792], [-7.197, 16.52, 19.792], [-6.336, 19.138, 19.792], [-0.692, 7.356, 22.027], [0.17, 9.974, 22.027], [-2.55, 9.974, 22.027], [-5.271, 9.974, 22.027], [1.032, 12.592, 22.027], [-1.689, 12.592, 22.027], [-4.409, 12.592, 22.027], [-7.13, 12.592, 22.027], [-0.827, 15.21, 22.027], [-3.548, 15.21, 22.027], [-6.268, 15.21, 22.027], [-5.406, 17.829, 22.027]]}, "structure_relaxed_by_DFT": {"cell_angstrom": [[2.585, 7.855, 0.0], [-9.159, 5.237, 0.0], [0.0, 0.0, 27.527]], "elements": ["N", "N", "N", "N", "N", "Ta", "Ta", "Ta", "Ta", "Ta", "N", "N", "N", "N", "N", "Ta", "Ta", "Ta", "Ta", "Ta", "N", "N", "N", "N", "N", "Ta", "Ta", "Ta", "Ta", "Ta", "N", "N", "N", "N", "N", "Ta", "Ta", "Ta", "Ta", "Ta", "N", "N", "N", "N", "N", "Ta", "Ta", "Ta", "Ta", "Ta", "N", "N", "N", "N", "N", "Ta", "Ta", "Ta", "Ta", "Ta", "N", "N", "N", "N", "N", "Ta", "Ta", "Ta", "Ta", "Ta", "W", "W", "W", "W", "W", "W", "W", "W", "W", "W", "W", "W", "W", "W", "W", "W", "W", "W", "W", "W", "W", "W", "W", "W", "W", "W", "W", "W", "W", "W", "W", "W", "W", "W", "W", "W", "W", "W", "W", "W", "W", "W", "W", "W", "W", "W", "W", "W"], "positions_angstrom": [[-0.672, 1.324, 13.628], [-5.918, 11.736, 13.482], [-4.645, 9.089, 13.41], [-3.611, 6.41, 13.647], [-2.109, 3.882, 13.702], [-6.625, 9.759, 12.923], [-5.423, 7.197, 12.914], [-4.053, 4.513, 12.921], [-2.646, 1.926, 12.932], [1.277, 7.163, 12.912], [-7.264, 6.206, 12.419], [-5.874, 3.589, 12.352], [-1.945, 8.805, 12.439], [-0.62, 6.209, 12.39], [0.653, 3.602, 12.315], [0.061, 1.691, 11.666], [-5.176, 12.137, 11.65], [-3.836, 9.527, 11.654], [-2.55, 6.895, 11.748], [-1.24, 4.3, 11.722], [-5.895, 8.532, 11.193], [-4.576, 5.916, 11.229], [-3.246, 3.288, 11.242], [0.66, 8.519, 11.227], [-7.197, 11.143, 11.204], [-7.812, 9.199, 10.372], [-6.498, 6.58, 10.38], [-5.164, 3.964, 10.377], [-1.261, 9.182, 10.407], [0.041, 6.574, 10.395], [-8.447, 5.602, 9.985], [-4.537, 10.83, 9.979], [-3.213, 8.194, 10.006], [-1.916, 5.594, 10.016], [-0.606, 2.984, 9.99], [-5.17, 8.878, 9.161], [-3.856, 6.26, 9.161], [-2.541, 3.642, 9.161], [-1.226, 1.024, 9.161], [-6.485, 11.497, 9.161], [-7.111, 7.904, 8.696], [-5.796, 5.286, 8.696], [-4.482, 2.667, 8.696], [-0.582, 7.904, 8.696], [0.733, 5.286, 8.696], [0.098, 3.328, 7.897], [-7.745, 5.946, 7.897], [-3.846, 11.183, 7.897], [-2.531, 8.564, 7.897], [-1.216, 5.946, 7.897], [-4.475, 7.588, 7.48], [-3.16, 4.969, 7.48], [-1.846, 2.351, 7.48], [2.054, 7.588, 7.48], [-5.79, 10.206, 7.48], [-6.435, 8.243, 6.587], [-5.12, 5.625, 6.587], [-3.806, 3.007, 6.587], [0.094, 8.243, 6.587], [1.409, 5.625, 6.587], [-8.404, 7.255, 6.297], [-7.089, 4.637, 6.297], [-3.189, 9.873, 6.297], [-1.874, 7.255, 6.297], [-0.56, 4.637, 6.297], [-1.208, 2.67, 5.5], [-9.052, 5.289, 5.5], [-5.152, 10.525, 5.5], [-3.837, 7.907, 5.5], [-2.522, 5.289, 5.5], [-1.637, 8.543, 15.076], [-0.845, 11.081, 15.326], [-3.453, 11.234, 15.123], [-6.308, 11.214, 15.344], [0.112, 13.761, 15.226], [-2.613, 13.734, 15.281], [-5.322, 13.816, 14.503], [-8.188, 13.706, 15.361], [-1.83, 16.485, 15.272], [-4.552, 16.255, 15.278], [-7.206, 16.258, 15.079], [-6.338, 18.925, 15.185], [-0.77, 7.178, 17.425], [0.12, 9.811, 17.454], [-2.612, 9.812, 17.404], [-5.326, 9.817, 17.449], [1.007, 12.4, 17.429], [-1.734, 12.436, 17.447], [-4.455, 12.432, 17.365], [-7.184, 12.437, 17.48], [-0.842, 15.036, 17.42], [-3.606, 15.028, 17.436], [-6.308, 15.02, 17.413], [-5.484, 17.65, 17.43], [-1.676, 8.495, 19.661], [-0.814, 11.113, 19.661], [-3.535, 11.113, 19.661], [-6.255, 11.113, 19.661], [0.048, 13.731, 19.661], [-2.673, 13.731, 19.661], [-5.394, 13.731, 19.661], [-8.114, 13.731, 19.661], [-1.811, 16.349, 19.661], [-4.532, 16.349, 19.661], [-7.252, 16.349, 19.661], [-6.391, 18.968, 19.661], [-0.746, 7.185, 21.897], [0.115, 9.804, 21.897], [-2.605, 9.804, 21.897], [-5.326, 9.804, 21.897], [0.977, 12.422, 21.897], [-1.744, 12.422, 21.897], [-4.464, 12.422, 21.897], [-7.185, 12.422, 21.897], [-0.882, 15.04, 21.897], [-3.602, 15.04, 21.897], [-6.323, 15.04, 21.897], [-5.461, 17.659, 21.897]]}, "run_times": ["search of a film's placings with PET-MAD (118 atoms): 83 s on 16 vCPUs (AMD EPYC).", "r²SCAN+rVV10 relaxation of a slab, 5 runs (48 to 118 atoms): 35 to 1,152 s each on 16 vCPUs (AMD EPYC)."]}